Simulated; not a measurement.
{"formula": "Nb2Ru3Sn2", "space_group": "R3m", "property": "lattice thermal conductivity", "of": {"temperature_K": 600}, "method": {"name": "the phonons' Boltzmann equation with three-phonon, four-phonon and isotope scattering, and wave-like tunnelling between branches, on forces from r²SCAN", "program": "The DFT code, phono3py 4.13 and FourPhonon 1.3, with our own scripts for the force constants", "known_error": "In our test of r²SCAN near 300 K on 44 crystals that are bonded in three dimensions, it lay typically 13% above single crystals' measured values and 50% above polycrystals', and one in ten was off by a factor of 2."}, "notes": ["The crystal is taken as perfectly ordered, and any mixing of its elements on one kind of site, as in a solid solution, would usually lower the conductivity, and greatly if their masses differ widely.", "The conductivity is a mean over directions, for the perfect lattice as it is at 0 K, whether or not that survives to this temperature.", "The force constants were fitted to the forces in 178 randomly displaced supercells, with Born charges found by perturbation theory with r²SCAN.", "The strongest bonds set the cubic forces' share, which says little of a loosely held atom.", "The carriers' medians are weighted by the heat that each mode carries, and that of the free path needn't be the product of the other two. These medians follow whichever modes still carry the heat, so more scattering can raise them.", "Branches are counted from the lowest at each wavevector.", "The phonons' mesh has 1,521 wavevectors, and a listed mode's share of the heat is that of all its equivalent wavevectors together. The modes nearest Γ also stand for the longer waves that the mesh misses, so their shares, and those of the lowest frequencies, depend on the mesh.", "Tunnelling between branches is in the conductivity, and is left out of the shares of the heat and of the medians.", "An element's sites are numbered in the order in which the structure lists them.", "Wavevectors q are in the reciprocal axes of the conventional cell.", "The values leave out spin–orbit coupling.", "The remaining notes are on the crystal's structure and ground state.", "In an intermetallic compound, boride, carbide or silicide of a transition metal, the gap in r²SCAN can be too wide as well as too narrow."], "structure": {"cell": {"a": 4.44, "c": 21.544}, "sites": [["Nb", "3a", 0, 0, 0], ["Nb", "3a", 0, 0, 0.4931], ["Ru", "3a", 0, 0, 0.1235], ["Ru", "3a", 0, 0, 0.6191], ["Ru", "3a", 0, 0, 0.8717], ["Sn", "3a", 0, 0, 0.2535], ["Sn", "3a", 0, 0, 0.7425]], "relaxed_in": "r²SCAN", "starting_structure": "a calculated one from the Open Quantum Materials Database"}, "values": {"conductivity_W_per_m_K": 5.1, "conductivity_by_axis_W_per_m_K": {"a": 5.2, "b": 5.2, "c": 4.9}, "isotopically_pure_conductivity_W_per_m_K": 5.2, "conductivity_in_100_nm_grains_W_per_m_K": 3.8, "conductivity_by_axis_within_one_100_nm_grain_W_per_m_K": {"a": 3.9, "b": 3.9, "c": 3.5}, "frequency_below_which_heat_is_carried_in_100_nm_grains_cm-1": {"50%": 87, "90%": 187}, "percent_of_heat_by_the_lowest_three_branches_in_100_nm_grains": 62, "lattice_thermal_diffusivity_mm2_per_s": 2.2, "isochoric_heat_capacity_MJ_per_m3_K": 2.33, "heat_carriers": {"median_free_path_nm": 23, "median_speed_km_per_s": 2.8, "median_lifetime_ps": 6.8, "percent_of_heat_capacity_that_carries_half_the_heat": 1.5}, "frequency_below_which_heat_is_carried_cm-1": {"50%": 71, "90%": 173}, "percent_of_heat_by_frequency_cm-1": {"0 to 20": 4, "20 to 40": 21, "40 to 60": 15, "60 to 80": 16, "80 to 100": 13, "100 to 120": 9, "120 to 140": 6, "140 to 160": 4, "160 to 180": 4, "180 to 200": 4, "over 200": 4}, "percent_of_heat_by_branch": {"1": 20, "2": 24, "3": 26, "4": 4, "5": 7, "6": 4, "7 to 21": 15}, "modes_that_carry_the_most_heat": [{"branch": 3, "at": "q = (1/13, 0, 0)", "equivalent_wavevectors": 6, "frequency_cm-1": 39, "speed_km_per_s": 5.7, "lifetime_ps": 27, "percent_of_heat": 4.7}, {"branch": 2, "at": "q = (1/13, 0, 0)", "equivalent_wavevectors": 6, "frequency_cm-1": 20, "speed_km_per_s": 3.0, "lifetime_ps": 60, "percent_of_heat": 2.9}, {"branch": 3, "at": "q = (1/13, 0, 1/3)", "equivalent_wavevectors": 6, "frequency_cm-1": 48, "speed_km_per_s": 5.6, "lifetime_ps": 19, "percent_of_heat": 2.5}, {"branch": 3, "at": "q = (0, 1/13, 1/3)", "equivalent_wavevectors": 6, "frequency_cm-1": 48, "speed_km_per_s": 5.5, "lifetime_ps": 18, "percent_of_heat": 2.3}, {"branch": 1, "at": "q = (1/13, 0, 0)", "equivalent_wavevectors": 6, "frequency_cm-1": 20, "speed_km_per_s": 2.9, "lifetime_ps": 45, "percent_of_heat": 2.0}, {"branch": 3, "at": "q = (0, 0, 1/3)", "equivalent_wavevectors": 2, "frequency_cm-1": 30, "speed_km_per_s": 5.7, "lifetime_ps": 43, "percent_of_heat": 2.0}, {"branch": 3, "at": "q = (1/13, 1/13, 1/3)", "equivalent_wavevectors": 12, "frequency_cm-1": 71, "speed_km_per_s": 5.3, "lifetime_ps": 9.5, "percent_of_heat": 1.8}, {"branch": 2, "at": "q = (0, 1/13, 1/3)", "equivalent_wavevectors": 6, "frequency_cm-1": 27, "speed_km_per_s": 3.1, "lifetime_ps": 31, "percent_of_heat": 1.3}], "heat_capacity_weighted_anharmonic_linewidth_percent_of_frequency": 1.0, "cubic_forces_at_classical_thermal_displacements_percent_of_harmonic": 18, "four_phonon_percent_of_heat_carrying_phonons_scattering": 6, "tunnelling_percent_of_conductivity": 4}, "ground_state": {"method": "r²SCAN", "program": "dft", "energy_above_hull_meV_per_atom": 0, "magnetic_order": "none"}, "notes_on_the_results": {"notes": ["The conductivity would be 7% higher without four-phonon scattering, and 1% lower in the relaxation-time approximation.", "Our own correction for the longest sound waves, which phono3py's mesh samples poorly, gives 10% of the conductivity.", "The grains' walls are taken to scatter every phonon. The conductivity in grains includes 0.22 W/(m K) of tunnelling, which was calculated again with the walls' scattering added to the modes' widths. The values by axis within one grain include tunnelling.", "Tunnelling isn't calculated again for the mean values without four-phonon scattering and with one isotope of each element, but is held at 0.21 W/(m K).", "By the fitted force constants, the lowest optical mode at Γ is 117 cm⁻¹, moving the atoms mostly perpendicular to c, with 55% of its kinetic energy on Sn (32% on Sn2 and 24% on Sn1) and 37% on Ru (24% on Ru2 and 11% on Ru1); and the lowest mode of the waves that double the cell, at q = (0, 0, 3/2), is 60 cm⁻¹, moving the atoms mostly perpendicular to c, with 53% of its kinetic energy on Ru (23% on Ru3 and 19% on Ru2), 30% on Sn (24% on Sn1) and 18% on Nb (15% on Nb2). A mode can be low because its atoms are heavy, so these shares needn't show which atom is held most loosely.", "A separate calculation of its harmonic spectrum, by frozen waves, found no imaginary mode at its own wavevectors."]}, "run_times": {"this_property": ["Drawing of randomly displaced supercells: 2 s on 4 vCPUs (AMD EPYC).", "r²SCAN single point, 182 runs: from 8 s (21 atoms, 54 k-points) to 52 s (35 atoms, 80 k-points) on 16 vCPUs, summing to 72 min.", "r²SCAN DFPT permittivity and Born charges with their ground state (7 atoms, 196 k-points, further k-points of its own for the field's response): 29 s on 16 vCPUs (AMD EPYC).", "phono3py and FourPhonon, phonon Boltzmann transport with three-phonon scattering and randomly sampled four-phonon processes, after a fit of force constants to given forces (7 atoms, 1,521 three-phonon q-points): 3.7 min on 16 vCPUs (AMD EPYC).", "Together these used 20 vCPU-hours."]}}